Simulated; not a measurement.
{"formula": "RbTcHCl6", "space_group": "P1", "property": "Bader charges", "method": {"name": "r²SCAN+rVV10, with Bader's analysis of the density", "program": "our DFT code", "known_error": "In our tests on over 100 crystals, our DFT code's and VASP's mean charges of an element differed by 0.01 e in the median, and by about 0.3 e at most, in perchlorates, where our DFT code's match a calculation with all the electrons."}, "notes": ["Sites are numbered by element in the order of the structure's list, and are given only where an element's atoms differ by 0.05 e or more.", "A Bader charge is not an oxidation state: in a salt it's usually smaller, and in an alloy it also counts how the atoms share the space.", "Our own script averages the atoms' charges, and gives any maximum of the density on a bond between two like atoms of a non-metal or metalloid to those atoms.", "The remaining notes are on the crystal's structure and ground state.", "Without a U, the gap in r²SCAN+rVV10 of a compound with moments on an open d shell can be several times too narrow.", "r²SCAN+rVV10 can choose the wrong magnetic order, or give one to a crystal that really has none."], "structure": {"cell": {"a": 6.049, "b": 5.974, "c": 6.274, "alpha": 77.72, "beta": 77.02, "gamma": 93.93}, "sites": [["Rb", "1a", 0, 0, 0], ["Tc", "1a", 0.4894, 0.4922, 0.4995], ["H", "1a", 0.9818, 0.5163, 0.5091], ["Cl", "1a", 0.1544, 0.308, 0.4462], ["Cl", "1a", 0.2772, 0.5628, 0.8337], ["Cl", "1a", 0.4267, 0.8457, 0.2938], ["Cl", "1a", 0.5669, 0.146, 0.7077], ["Cl", "1a", 0.7157, 0.4301, 0.1684], ["Cl", "1a", 0.8368, 0.6878, 0.5585]], "relaxed_in": "r²SCAN+rVV10", "starting_structure": "a calculated one from the Alexandria database"}, "values": {"mean_charges_e": {"Rb": 0.89, "Tc": 1.71, "H": 0.42, "Cl": -0.5}, "charges_of_unlike_sites_e": {"Cl1": -0.47, "Cl2": -0.54, "Cl3": -0.53, "Cl4": -0.54, "Cl5": -0.53, "Cl6": -0.41}, "mean_basin_volumes_Å3": {"Rb": 28.1, "Tc": 12.4, "H": 2.5, "Cl": 28.6}}, "ground_state": {"method": "r²SCAN+rVV10", "program": "our DFT code", "energy_above_hull_meV_per_atom": 40, "magnetic_order": "antiferromagnetic"}, "run_times": {"this_property": ["Our DFT code, r²SCAN+rVV10 single point with Bader charges (18 atoms, 105 k-points, spin-polarised): 63 s on 16 vCPUs (Intel Xeon)."]}}